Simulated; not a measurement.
{"property": "core-level binding energies and their shifts (XPS)", "surface": "bare CoSi₂(111), ending in a Si–Co–Si trilayer", "species": "AlMe2Cl (chlorodimethylaluminium), after a reaction on the surface. It is split into CH3AlCl (bonded to the surface's Co and Si) and CH3 (bonded to the surface's Si). Within the adsorbate 1 Al–C bond opened.", "structure_from": "r²SCAN+rVV10 in our DFT code relaxed it, after a search with a learned potential. That search was for the whole adsorbate and met this product on the way, so other products may lie lower, and the barrier to it wasn't calculated. In that functional it lies at -2.32 eV from the clean slab and the free adsorbate.", "series": ["Core levels of the products of the adsorption of the methylaluminium chlorides on bare CoSi₂(111), ending in a Si–Co–Si trilayer, changing the number of Cl", "Core levels of the products of the adsorption of compounds of Al on bare CoSi₂(111), ending in a Si–Co–Si trilayer, changing the ligands", "Core levels of the products of the adsorption of AlMe2Cl on bare silicides and aluminides, changing the compound"], "slab": "The slab was cut from the bulk crystal, with 3 Si–Co–Si trilayers. The lowest is held at the bulk's places. Here its cell has 54 Si, 27 Co, Al, 2 C, 6 H and Cl in all, on 1.10 nm², which makes 0.91 of the added species per nm².", "definition": "A binding energy is the energy that takes one electron out of that atom's core shell, with the other electrons relaxed and the nuclei held, as in the main line of an X-ray photoelectron spectrum (XPS). It counts from the Fermi level. For a shift from a gas, the clean face's work function is added. A shift is this line less the other, so that a positive one is a higher binding energy. Its initial-state part is the change in the depth of the shell's Kohn–Sham level without a hole, and its final-state part is the rest, which is negative where the hole is better screened. Satellites, multiplets and vibrations are left out.", "method": "Plane-wave PAW DFT in VASP 6.6.1, in r²SCAN, RPBE and PBEsol, all on that one structure, with a cutoff of 450 eV, real-space projectors, Gaussian smearing of 0.15 eV, a shifted 3×3 mesh, and the Coulomb kernel cut off across the vacuum. The PAW files are Si_GW, Co, Al_GW, C, H and Cl_GW. Each energy is the difference of two self-consistent total energies, with and without the hole (ΔSCF). The hole is spherical and has no spin, and the rest of the core is frozen. The runs have no spin. The electron goes to the Fermi level. Our own classical correction, for a charge and its mirror image with the calculated dipole, takes out the repulsion of the hole's periodic images. Charges are Bader's, from critic2, and count the hole's own. They're only a rough guide to a shift, since a hole makes its atom's basin swell, and the border between two atoms of one element moves easily. So a species' gain of Bader electrons overstates what the hole draws from the slab, most of all where its atom is bonded to the surface. A bond here is a distance within about 0.4 Å of the sum of two covalent radii. For H that is 0.3 Å, so a line's fragment may be named without an H that bridges to the surface.", "scale": "The calculation gives only differences, so each functional is made to match one measured line of each element, which no shift depends on: Al 2p3/2 at 72.7 eV from the Fermi level in aluminium (as given by Preobrajenski et al., 2021); Cl 2p3/2 at 207.39 eV in HCl gas (as given by Beach, 1985); C 1s at 290.84 eV in CH4 gas (as given by Wang and Chong, 2025); Co 2p3/2 at 778.06 eV from the Fermi level in CoTe₂ (as given by Shelke et al., 2025); Si 2p3/2 at 107.1 eV in SiH4 gas (our estimate from the 107.3 eV that Ozaki et al., 2016 give for Si 2p, which we take for the doublet's centre).", "known_errors": "Our lab check was on faces of metals, clean and with atoms or small molecules. r²SCAN missed 19 measured shifts of the substrate's own top atoms by 0.07 eV on average, or 20% of their mean size (RPBE by 0.06 eV and PBEsol by 0.06 eV), and by 0.1 at most, and had the right sign in 15 of the 15 of 0.2 eV or more. It missed 34 binding energies by 0.20 eV on average, or 0.05% (RPBE by 0.26 eV and PBEsol by 0.27 eV), and by 0.7 at most. In a change of those from one species or surface to another it missed by 0.29 eV, or 23% of the changes' mean size. That met our own marks. It had no case like this one, with such a species on this sort of substrate, so these values' errors may be larger. The scale of Al and Co is set in a metallic crystal, and carries over to other materials less well. On such scales r²SCAN's binding energies of gases were off from measurements by -0.1 to +0.1 eV for Sn, -1.2 to -0.3 eV for Ti, -1.1 to -0.3 eV for Cr, +0.3 to +0.4 eV for Fe and +0.2 to +0.9 eV for Co (at most 0.3%), and no other element was tested. A distance between such a line and another element's has that error too, and shifts between like compounds should be surer. On the molecules by which we chose the PAW files, r²SCAN's shifts differed on average from those of all-electron PySCF, whose whole core relaxes, by 0.15 eV for Al (6%; 6 molecules; 0.09 eV in the final-state part alone), 0.09 eV for Cl (3%; 7 molecules; 0.03 eV in the final-state part alone), 0.05 eV for C (1%; 10 molecules; 0.03 eV in the final-state part alone), 0.04 eV for Co (5%; 2 molecules; 0.17 eV in the final-state part alone) and 0.18 eV for Si (7%; 6 molecules; 0.11 eV in the final-state part alone). In tests on Al, Cu or Ru, a line moved by 0.02 eV on average and 0.07 at most with the holes twice as far apart, at the same coverage (6 holes, in PBEsol); by 0.01 eV on average and 0.02 at most with a finer k-mesh (6 holes, in PBEsol); by 0.04 eV on average and 0.14 at most with a cutoff of 600 eV and exact projectors (6 holes, in r²SCAN). At the top of a tall species the holes' distance moved one by 0.11 eV. No thicker slab of a metal was tested. No shift of a surface species from a free molecule was checked against measurements, and such a one also has the error of the face's vacuum level. The lines are for this coverage, and include the field of the species in the other cells. In three PBEsol tests outside metals, a quarter of the coverage moved a line by 0.14 to 0.37 eV, or 14 to 27% of the species' change to the vacuum level. A line also depends on its structure: bonds 0.02 Å shorter moved one molecule's Hf 4f by 0.22 eV.", "substrate": {"about": "Its own lines are of a hole in a supercell of 81 atoms of the bulk crystal, at the slab's calculated lattice. The scales' crystals have lattices of their own, so even a pure metal's line can differ a little from the one that sets its scale.", "binding_energy_eV": {"Co 2p3/2": {"r²SCAN": 778.54, "RPBE": 778.61, "PBEsol": 778.59}, "Si 2p3/2": {"r²SCAN": 99.39, "RPBE": 99.5, "PBEsol": 99.58}}, "clean_face's_work_function_eV": {"r²SCAN": 5.29, "RPBE": 5.06, "PBEsol": 5.2}, "work_function_with_the_species_in_r²SCAN_eV": 4.76}, "lines": [{"line": "Al 2p3/2", "atom": "Al1", "which_is": "Al in CH3AlCl, bonded to C and Cl, and to Co and 2 Si of the surface", "atoms_like_it_with_itself": 1, "bond_lengths_ang": {"C": [1.94], "Cl": [2.3], "surface Co": [2.34], "surface Si": [2.71, 2.71]}, "height_over_the_clean_face's_outermost_heavy_atom_ang": 1.7, "binding_energy_eV": {"r²SCAN": 73.16, "RPBE": 73.18, "PBEsol": 73.17}, "shifts": [{"from": "free AlMe2Cl's Al bonded to 2 C and Cl", "eV": {"r²SCAN": -2.01, "RPBE": -2.1, "PBEsol": -2.0}, "initial-state_part_in_r²SCAN_eV": 1.12, "final-state_part_in_r²SCAN_eV": -3.13}], "in_r²SCAN": {"bader_charge_without_and_with_the_hole_e": [2.07, 1.19], "species'_gain_of_bader_electrons_with_the_hole": 1.62, "correction_for_the_hole's_images_already_included_eV": -0.01}}, {"line": "Cl 2p3/2", "atom": "Cl2", "which_is": "Cl in CH3AlCl, bonded to Al, and to Si of the surface", "atoms_like_it_with_itself": 1, "bond_lengths_ang": {"Al": [2.3], "surface Si": [2.38]}, "height_over_the_clean_face's_outermost_heavy_atom_ang": 2.3, "binding_energy_eV": {"r²SCAN": 199.07, "RPBE": 199.08, "PBEsol": 199.12}, "shifts": [{"from": "free AlMe2Cl's Cl bonded to Al", "eV": {"r²SCAN": -0.99, "RPBE": -1.15, "PBEsol": -1.05}, "initial-state_part_in_r²SCAN_eV": 1.97, "final-state_part_in_r²SCAN_eV": -2.96}], "in_r²SCAN": {"bader_charge_without_and_with_the_hole_e": [-0.78, -0.11], "species'_gain_of_bader_electrons_with_the_hole": 0.49, "correction_for_the_hole's_images_already_included_eV": -0.03}}, {"line": "C 1s", "atom": "C3", "which_is": "C in CH3, bonded to 3 H, and to Si of the surface", "atoms_like_it_with_itself": 1, "bond_lengths_ang": {"H": [1.09, 1.09, 1.09], "surface Si": [1.89]}, "height_over_the_clean_face's_outermost_heavy_atom_ang": 1.9, "binding_energy_eV": {"r²SCAN": 283.21, "RPBE": 283.3, "PBEsol": 283.33}, "shifts": [{"from": "free AlMe2Cl's C bonded to 3 H and Al", "eV": {"r²SCAN": -1.4, "RPBE": -1.52, "PBEsol": -1.47}, "initial-state_part_in_r²SCAN_eV": 1.14, "final-state_part_in_r²SCAN_eV": -2.54}], "in_r²SCAN": {"bader_charge_without_and_with_the_hole_e": [-0.75, -1.37], "species'_gain_of_bader_electrons_with_the_hole": 0.44, "correction_for_the_hole's_images_already_included_eV": -0.03}}, {"line": "C 1s", "atom": "C4", "which_is": "C in CH3AlCl, bonded to 3 H and Al", "atoms_like_it_with_itself": 1, "bond_lengths_ang": {"H": [1.09, 1.09, 1.09], "Al": [1.94]}, "height_over_the_clean_face's_outermost_heavy_atom_ang": 3.4, "binding_energy_eV": {"r²SCAN": 283.32, "RPBE": 283.44, "PBEsol": 283.48}, "shifts": [{"from": "free AlMe2Cl's C bonded to 3 H and Al", "eV": {"r²SCAN": -1.29, "RPBE": -1.39, "PBEsol": -1.31}, "initial-state_part_in_r²SCAN_eV": 0.65, "final-state_part_in_r²SCAN_eV": -1.94}], "in_r²SCAN": {"bader_charge_without_and_with_the_hole_e": [-0.72, -1.37], "species'_gain_of_bader_electrons_with_the_hole": 0.55, "correction_for_the_hole's_images_already_included_eV": -0.16}}, {"line": "Co 2p3/2", "atom": "Co5", "which_is": "surface Co bonded to 7 Si, and to Al of the species", "atoms_like_it_with_itself": 1, "bond_lengths_ang": {"Si": "2.26 to 2.34", "species Al": [2.34]}, "height_over_the_clean_face's_outermost_heavy_atom_ang": -0.6, "binding_energy_eV": {"r²SCAN": 778.52, "RPBE": 778.57, "PBEsol": 778.56}, "shifts": [{"from": "the substrate's own line", "eV": {"r²SCAN": -0.02, "RPBE": -0.04, "PBEsol": -0.03}, "initial-state_part_in_r²SCAN_eV": 0.05, "final-state_part_in_r²SCAN_eV": -0.07}], "in_r²SCAN": {"bader_charge_without_and_with_the_hole_e": [-1.57, -1.16], "correction_for_the_hole's_images_already_included_eV": 0.0}}, {"line": "Si 2p3/2", "atom": "Si6", "which_is": "surface Si bonded to 3 Co and 3 Si, and to C of the species", "atoms_like_it_with_itself": 1, "bond_lengths_ang": {"Co": [2.32, 2.33, 2.33], "Si": [2.57, 2.59, 2.59], "species C": [1.89]}, "height_over_the_clean_face's_outermost_heavy_atom_ang": 0.0, "binding_energy_eV": {"r²SCAN": 98.98, "RPBE": 99.09, "PBEsol": 99.19}, "shifts": [{"from": "the substrate's own line", "eV": {"r²SCAN": -0.41, "RPBE": -0.4, "PBEsol": -0.38}, "initial-state_part_in_r²SCAN_eV": -0.41, "final-state_part_in_r²SCAN_eV": 0.0}], "in_r²SCAN": {"bader_charge_without_and_with_the_hole_e": [1.07, 0.02], "correction_for_the_hole's_images_already_included_eV": 0.0}}, {"line": "Si 2p3/2", "atom": "Si7", "which_is": "surface Si bonded to 3 Co and 2 Si, and to Al of the species", "atoms_like_it_with_itself": 2, "bond_lengths_ang": {"Co": [2.24, 2.25, 2.28], "Si": [2.56, 2.61], "species Al": [2.71]}, "height_over_the_clean_face's_outermost_heavy_atom_ang": 0.0, "binding_energy_eV": {"r²SCAN": 98.66, "RPBE": 98.79, "PBEsol": 98.93}, "shifts": [{"from": "the substrate's own line", "eV": {"r²SCAN": -0.73, "RPBE": -0.71, "PBEsol": -0.65}, "initial-state_part_in_r²SCAN_eV": -0.49, "final-state_part_in_r²SCAN_eV": -0.24}], "in_r²SCAN": {"bader_charge_without_and_with_the_hole_e": [0.28, -0.59], "correction_for_the_hole's_images_already_included_eV": 0.0}}, {"line": "Si 2p3/2", "atom": "Si8", "which_is": "surface Si bonded to 3 Co and 3 Si, and to Cl of the species", "atoms_like_it_with_itself": 1, "bond_lengths_ang": {"Co": [2.24, 2.26, 2.27], "Si": [2.57, 2.58, 2.58], "species Cl": [2.38]}, "height_over_the_clean_face's_outermost_heavy_atom_ang": -0.1, "binding_energy_eV": {"r²SCAN": 99.49, "RPBE": 99.56, "PBEsol": 99.66}, "shifts": [{"from": "the substrate's own line", "eV": {"r²SCAN": 0.1, "RPBE": 0.07, "PBEsol": 0.09}, "initial-state_part_in_r²SCAN_eV": 0.25, "final-state_part_in_r²SCAN_eV": -0.15}], "in_r²SCAN": {"bader_charge_without_and_with_the_hole_e": [0.77, -0.16], "correction_for_the_hole's_images_already_included_eV": 0.0}}], "agreement_of_the_functionals": {"shifts_whose_sign_they_agree_on": 6, "shifts_whose_sign_they_disagree_on": 0, "other_shifts_within_0.1_eV_of_zero_in_one_or_more": 2, "their_mean_span": "0.08 eV, or 9% of the shifts' mean size"}, "clean_face's_top_atoms'_binding_energies_in_r²SCAN_eV": ["Si bonded to 3 Co and 3 Si, 0.0 Å deep: 98.54", "Co bonded to 7 Si, 0.7 Å deep: 778.24", "Si bonded to 4 Co and 3 Si, 1.4 Å deep: 99.23", "Si bonded to 4 Co, 2.9 Å deep: 99.33"], "structure": {"about": "In Å, with z along the outward normal. The atoms with lines are numbered, and the rest of the species and the slab's nearest atoms follow.", "cell_ang": [[11.259, 0.0, 0.0], [-5.629, 9.75, 0.0], [0.0, 0.0, 22.0]], "atoms": ["Al1 0.00 0.00 0.00", "Cl2 0.05 2.23 0.57", "C3 3.81 2.46 0.15", "C4 0.00 -1.00 1.66", "Co5 -0.03 0.19 -2.33", "Si6 3.74 2.36 -1.74", "Si7 1.89 -0.89 -1.72", "Si8 -0.02 2.38 -1.80", "H 3.81 3.50 0.47", "H 2.96 1.94 0.58", "H 4.73 1.98 0.49", "H 0.89 -0.76 2.26", "H -0.01 -2.07 1.47", "H -0.88 -0.75 2.26", "Co -1.88 3.45 -2.45", "Co 1.86 -3.05 -2.35", "Co 3.74 0.16 -2.46", "Co 1.84 3.45 -2.55", "Si -1.92 -0.89 -1.69", "Si -1.89 1.25 -3.16", "Si -0.01 -1.97 -3.17", "Si 1.86 1.25 -3.13", "Co 5.64 3.46 -2.52", "Si -0.02 0.20 -4.67", "Si 5.61 1.27 -3.13", "Si -0.03 4.56 -3.19", "Si 3.75 4.54 -3.15", "Si 3.75 -2.00 -3.19", "Si 0.00 -4.15 -1.78"]}, "run_times": ["the ground state of a slab in VASP, in PBEsol and then RPBE and then r²SCAN (91 atoms): 1,594 s on 16 vCPUs (AMD EPYC).", "a core hole of a slab in VASP, in PBEsol and then RPBE and then r²SCAN, 8 runs (91 atoms): 1,039 to 1,825 s each on 16 vCPUs (AMD EPYC, Intel Xeon)."]}